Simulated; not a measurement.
{"formula": "Ti4O7", "space_group": "P-1", "property": "relaxed structure and ground state", "method": {"name": "r²SCAN+D3", "program": "dft", "in_general": "The crystal is relaxed with density functional theory in a plane-wave PAW code, using r²SCAN+D3, with spin. That is r²SCAN, a meta-GGA functional, with the D3(BJ) correction for dispersion forces. DFT starts from a learned potential's guess (PET-MAD or PET-OMat) where that lies near the starting structure, and from the starting structure too where the guess goes far. A few collinear magnetic orders are tried wherever a moment survives, and the relaxation keeps the starting symmetry unless such an order lowers it. All this is at 0 K, for perfectly ordered crystals, without zero-point energy, spin–orbit coupling or a Hubbard U. D3 adds an attraction between pairs of atoms, whose strength goes by their elements and their numbers of neighbours. It is used with Becke–Johnson damping and without its three-body term. D4 has one, but its pair terms differ too, since they depend on charges and have other fitted numbers. In the binding between layers, chains or molecules, that difference outweighed the triples in about half of 38 crystals that we compared. For some elements the pairs' strength can change abruptly with the number of neighbours, which put steps of up to 75 meV per atom in the energies of their measured crystals as we scaled the cells. Such steps turned up with Cr, Mn, Fe, Co, Ni, Ge, Mo, Tc, Ru, Pd, In, Sn, W, Re, Tl and Pb, though seldom with some of them.", "caveats": ["The ground state's runs didn't search the filling of the open d or f shell, so a state of lower energy, perhaps with a gap, may have been missed."]}, "structure": {"cell": {"a": 5.573, "b": 6.897, "c": 7.089, "alpha": 64.2, "beta": 71.18, "gamma": 74.97}, "sites": [["Ti", "2i", 0.1774, 0.1018, 0.2601], ["Ti", "2i", 0.194, 0.0997, 0.7603], ["Ti", "2i", 0.2775, 0.6274, 0.591], ["Ti", "2i", 0.288, 0.6295, 0.0867], ["O", "2i", 0.0279, 0.1707, 0.5223], ["O", "2i", 0.0873, 0.3835, 0.7648], ["O", "2i", 0.1755, 0.7797, 0.7994], ["O", "2i", 0.2057, 0.9463, 0.0659], ["O", "2i", 0.3536, 0.3359, 0.085], ["O", "2i", 0.3929, 0.5305, 0.3474], ["O", "2i", 0.4626, 0.8958, 0.371]], "relaxed_in": "r²SCAN+D3", "starting_structure": "a measured one from the Crystallography Open Database", "before_relaxation": {"space_group": "P-1", "cell": {"a": 5.594, "b": 6.913, "c": 7.13, "alpha": 64.09, "beta": 70.98, "gamma": 75.32}, "sites": [["Ti", "2i", 0.1813, 0.0987, 0.2582], ["Ti", "2i", 0.1875, 0.1005, 0.7573], ["Ti", "2i", 0.2826, 0.6281, 0.5915], ["Ti", "2i", 0.2828, 0.6319, 0.0892], ["O", "2i", 0.0271, 0.1692, 0.5218], ["O", "2i", 0.0862, 0.3862, 0.7631], ["O", "2i", 0.1762, 0.7792, 0.8001], ["O", "2i", 0.2091, 0.9468, 0.0622], ["O", "2i", 0.3536, 0.3404, 0.083], ["O", "2i", 0.3915, 0.5318, 0.3456], ["O", "2i", 0.4602, 0.8956, 0.373]]}}, "values": {"volume_Å3_per_atom": 10.45, "density_g_per_cm3": 4.38, "formation_energy_eV_per_atom": -3.283, "band_gap_eV": 0.0, "magnetic_order": "antiferromagnetic", "net_spin_moment_μB_per_formula_unit": 0.0, "largest_atomic_spin_moment_μB": 0.36}, "measured": ["Measured at an unlisted temperature: a = 5.594 Å, b = 6.913 Å, c = 7.130 Å, α = 64.09°, β = 70.98° and γ = 75.32° (Hodeau and Marezio, Journal of Solid State Chemistry, 1979; COD 1008049). The relaxed volume is 1.1% smaller. In the measured cell, the relaxed fractional coordinates put every atom within 0.05 Å of its measured place."], "notes_on_the_results": {"notes": ["Relaxed Ti₄O₇: space group P-1, 22 atoms in the primitive cell, 10.45 Å³ per atom, 4.38 g/cm³", "Neighbours: Ti1, Ti2, Ti3 and Ti4 have 6 O at 1.84 to 2.20 Å [TiO₆ octahedron, uneven bonds, angles 76 to 105°]. O1, O3 and O4 have 4 Ti at 1.97 to 2.20 Å. O2, O5 and O6 have 3 Ti at 1.85 to 2.02 Å. O7 has 3 Ti (1 at 1.84, 1 at 1.96 and 1 at 2.09 Å). The shortest Ti–Ti distance is 2.85 Å.", "Formation energy: −3.283 eV per atom, from ω-Ti (space group P6/mmm; r²SCAN+D3 puts this form 22 meV per atom lower than hcp Ti) and O₂ molecules.", "Magnetism: antiferromagnetic, with no net moment. Spins are parallel out to 2.93 Å, and opposed in all of the Ti1–Ti3 pairs at 3.12 Å and in all of the Ti1–Ti1 pairs at 3.22 Å. The moments within atomic spheres, whose radii are about 0.4 of each atom's shortest bond and so grow with it, are Ti1 ±0.27, Ti2 ±0.09, Ti3 ±0.35, Ti4 ±0.36 μB.", "This is the lowest state found from 40 collinear starts. On the structure relaxed from parallel spins, rougher runs with fewer k-points give the states these energies in meV per magnetic atom, by the share of pairs that are opposed: this order (none of Ti3–Ti3 at 2.94 Å, all of Ti1–Ti3 at 3.12 Å, none of Ti1–Ti4 at 3.45 Å, none at 3.54 Å, none of Ti3–Ti4 at 3.55 Å and all of Ti1–Ti4 at 3.80 Å), −4.0; parallel, 0; all of Ti3–Ti3 at 2.94 Å, none of Ti1–Ti3 at 3.12 Å, none of Ti1–Ti4 at 3.45 Å, none at 3.54 Å, half of Ti3–Ti4 at 3.55 Å and none of Ti1–Ti4 at 3.80 Å, +2.6. With each relaxed and with the full k-points, this state lies 5.1 meV per magnetic atom below parallel spins. The list leaves out further states, from +4.1 up. The atoms that count as magnetic here are 3/4 of the Ti.", "Band gap (r²SCAN+D3): none, as the valence and conduction bands overlap, by at least 0.10 eV. The density of states at the Fermi level, averaged over about 0.1 eV, is 0.25 per eV per atom."]}, "run_times": {"this_calculation": ["The learned potential PET-MAD, first guess at the structure, which DFT may not use (22 atoms): 12 s on 4 vCPUs (AMD EPYC).", "r²SCAN+D3 single point, 48 runs: from 6 s (22 atoms, 96 k-points, light settings) to 9.2 min (44 atoms, 224 k-points, spin-polarised) on 16 vCPUs, summing to 74 min.", "r²SCAN+D3 relaxation, 4 runs (spin-polarised): from 4.1 min (44 atoms, 96 k-points, 7 steps) to 24 min (44 atoms, 224 k-points, 6 steps) on 16 vCPUs, summing to 54 min.", "r²SCAN+D3 single point with band energies, 3 runs (44 atoms, 224 k-points, spin-polarised): from 5.9 min (bands at 67 k-points) to 7.6 min (bands at 286 k-points) on 16 vCPUs, summing to 20 min.", "s-dftd3, D3 dispersion energies at several volumes (22 atoms): 2 s on 4 vCPUs (AMD EPYC).", "Together these used 40 vCPU-hours."]}}